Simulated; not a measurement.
{"formula": "Cu2MgSiS4", "space_group": "Pmn2_1", "property": "a calculation that gave no result", "of": {"calculation": "full electron–phonon transport", "settings": {"carriers": "electrons"}}, "method": {"name": "An attempt at the Boltzmann equation with all phonons and electron–phonon matrix elements in PBEsol at the structure given", "program": "ABINIT 10.8.3, and our DFT code for HSE06's bands"}, "notes": ["The remaining notes are on the crystal's structure and ground state.", "r²SCAN puts Cu's and Ag's filled d levels too high, so such a compound's gap is typically 0.6 to 1.1 eV too narrow, and can close."], "structure": {"cell": {"a": 7.543, "b": 6.405, "c": 6.17}, "sites": [["Cu", "4b", 0.2479, 0.1767, 0], ["Mg", "2a", 0, 0.3438, 0.4894], ["Si", "2a", 0, 0.6782, 0.9919], ["S", "2a", 0, 0.3589, 0.8887], ["S", "2a", 0, 0.6953, 0.3389], ["S", "4b", 0.2284, 0.8381, 0.8691]], "relaxed_in": "r²SCAN", "starting_structure": "a measured one from the Crystallography Open Database"}, "ground_state": {"method": "r²SCAN", "program": "our DFT code", "energy_above_hull_meV_per_atom": 2, "magnetic_order": "none"}, "notes_on_the_results": {"notes": ["It was stopped before it finished."]}, "run_times": {"this_calculation": ["ABINIT, PBEsol search for band valleys with its ground state (16 atoms): 55 min on 32 vCPUs (AMD EPYC).", "ABINIT, PBEsol DFPT electron–phonon coupling with its ground state and iterative Boltzmann mobilities, unfinished (16 atoms, 3×3×3 q-mesh): 13 h on 60 vCPUs (AMD EPYC)."]}}